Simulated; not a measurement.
{"material": "amorphous SiO₂/largely crystalline HfO₂ with an oxide layer of 75% Zr and 25% La", "family": "dipole layers between amorphous silica and largely crystalline hafnia", "design": {"dopant": "La", "codopant": "Zr", "share": 75}, "added_cations_1e14_per_cm2": {"La": 1.81, "Zr": 5.44}, "method": "Learned potentials made this structure. NEP89 quenched the two films, and PET-MAD relaxed them, and then, with every mass set to 25 u, melted the middle of the stack at 5000 K, held it at 3200 K for 4.5 ps, cooled it to 1400 K in 9 ps and then to 100 K, and relaxed it. r²SCAN at 500 eV (PAW, Γ point, dipole correction) then relaxed it for up to 12 steps, towards 0.12 eV/Å. Atoms tagged 0 stayed where the potentials put them, and those tagged 2 moved as one body. The undoped stacks' and crystalline oxides' values were calculated beforehand in the DFT code, with the same PAW files. A threshold shift is the vacuum step of a blank, which is the same stack with a layer of HfO₂, less this stack's.", "check_against_measurements": "This method missed its check: for six elements, differences between mean shifts were 0.32 V off, where 0.25 was allowed and predicting no change gives 0.44. That supports a large change's direction, and not its size. The other quantities are unchecked. No measured shift was compared for Zr.", "limits": "There is no silicon channel, gate metal or fixed charge, and the layer was put at the interface by hand. The potentials have no explicit long-range electrostatics. PET-MAD's energies favour large dipoles more than r²SCAN's do, so it probably exaggerates differences between layers. The slab's free faces can set its gap. The melt's height is fixed by an assumed volume for each oxide, which the added thickness mostly repeats.", "note": "This is one small glass. Its step scatters from glass to glass by 0.6 to 1.2 V, depending on the layer, so only the mean of many is a prediction. A state's shares are as the DFT code divides it among the atoms, and another division would give other shares.", "zero_of_the_shifts": "The blank only adds HfO₂ to HfO₂, which should shift nothing, yet its vacuum step lies 0.26 ± 0.05 V from that of the stack with no layer, for an unknown cause. So the zero of these shifts is unsure by about that much, and those from the blank were mostly more negative than the measured ones. This layer's mean shift is negative from the blank and positive from the stack with no layer, so the calculation doesn't show which way it moves a threshold.", "threshold_shift_of_all_cells_V": {"mean": -0.254, "standard_error": 0.067, "cells": 128, "mean_from_the_stack_with_no_layer": 0.01}, "r2SCAN": {"vacuum_step_hafnia_less_silica_eV": -1.062, "slab_gap_eV": 4.413, "highest_filled_state_shares": {"O": 0.95, "Si": 0.0, "Hf": 0.05, "Zr": 0.0, "La": 0.0}, "lowest_empty_state_shares": {"O": 0.39, "Si": 0.0, "Hf": 0.24, "Zr": 0.3, "La": 0.06}, "threshold_shift_V": -0.366, "largest_force_left_eV_per_angstrom": 0.029, "dopants": {"La": {"effective_coordination_number": 5.95, "oxygen_bond_angstrom": 2.472, "share_of_its_oxygens_on_Si": 0.33, "share_of_its_oxygens_on_Hf": 0.42}, "Zr": {"effective_coordination_number": 5.49, "oxygen_bond_angstrom": 2.097, "share_of_its_oxygens_on_Si": 0.41, "share_of_its_oxygens_on_Hf": 0.48}}, "Si_O_Si_bridges": 42, "oxygens_on_one_Si": 12, "O_O_bonds": 0}, "structure_from_the_learned_potentials": {"cell_angstrom": [10.5, 10.5, 29.0], "elements": "O Si Si Si O O O Si O O O Si Si O Si O Si Si Si O Si O O Si O O O Si Si O O O O O Si O O Si O O Si O O O O Si O O Si O O O O Si O Si O O O Si Si O O Si O O O O O O O O O O O O O O O Hf O O O Hf O O O Hf O O Hf O Hf O O O O Hf O O O Hf O O Hf O O Hf Hf Hf O O O Hf O Hf O O O O O Hf Hf Hf Hf O O O Hf Hf O O Hf O O O Hf Hf Hf O Hf O O O Zr Zr Zr O O O O O La O O O O O O O O O Zr O La Zr Zr", "tags": "00111100000110111001000110100110001110100111110011010100111110001101111012212111111212121221211121122221122121122121221212122111122212221121222111111111111111111111111", "positions_angstrom": [[3.377, 3.662, 5.72], [4.443, 4.417, 6.703], [7.186, 6.635, 8.842], [2.078, 3.577, 13.499], [8.281, 6.386, 11.947], [0.857, 6.741, 12.334], [4.053, 10.207, 8.168], [3.452, 9.07, 7.165], [10.32, 10.194, 5.533], [0.429, 7.787, 6.816], [9.6, 4.135, 7.031], [3.284, 9.982, 11.791], [4.96, 0.17, 9.387], [0.727, 4.237, 5.076], [4.909, 4.025, 12.455], [4.772, 1.757, 9.539], [0.81, 7.961, 11.276], [1.226, 7.245, 8.165], [0.24, 4.218, 8.15], [10.376, 6.216, 18.357], [5.361, 7.169, 6.648], [0.87, 9.965, 7.988], [9.397, 2.346, 5.042], [8.388, 7.903, 11.238], [0.718, 1.313, 9.862], [4.699, 8.564, 6.261], [7.966, 2.176, 9.389], [9.644, 3.925, 5.444], [10.428, 0.563, 8.663], [2.051, 8.957, 11.617], [9.11, 10.422, 9.403], [4.219, 6.012, 6.581], [7.773, 5.666, 7.675], [6.551, 6.678, 5.656], [1.708, 2.055, 10.92], [4.748, 3.984, 10.841], [10.041, 3.887, 9.574], [0.819, 9.331, 6.488], [3.462, 4.383, 13.099], [2.749, 7.837, 8.003], [1.814, 3.294, 5.922], [8.226, 7.612, 9.621], [1.31, 2.977, 12.192], [3.115, 3.939, 16.951], [7.065, 0.868, 14.288], [1.857, 8.102, 16.148], [6.019, 4.172, 6.311], [0.948, 5.666, 8.261], [7.73, 0.639, 9.932], [6.529, 10.403, 9.128], [9.992, 1.498, 7.41], [9.807, 8.614, 11.532], [1.41, 1.772, 5.512], [4.067, 3.199, 9.619], [2.364, 9.515, 6.037], [7.235, 5.285, 6.166], [2.675, 0.952, 11.58], [2.512, 3.065, 9.966], [0.813, 7.682, 9.682], [8.906, 3.061, 10.369], [7.113, 5.367, 11.435], [4.112, 3.984, 8.228], [5.928, 7.349, 8.176], [10.37, 1.303, 5.828], [6.517, 5.771, 10.02], [9.403, 2.183, 11.603], [1.483, 3.366, 7.52], [7.247, 0.693, 11.519], [4.487, 9.815, 10.684], [7.791, 3.927, 11.225], [7.13, 8.599, 11.95], [8.346, 4.826, 5.049], [0.082, 9.632, 19.452], [3.392, 5.287, 22.14], [10.391, 0.036, 22.137], [8.643, 1.315, 20.327], [6.891, 7.814, 21.95], [5.186, 3.778, 19.167], [3.241, 1.519, 18.256], [3.435, 7.541, 19.748], [5.155, 6.647, 20.375], [1.685, 3.887, 19.505], [5.49, 6.386, 16.073], [10.392, 3.813, 23.526], [2.979, 9.282, 19.107], [8.64, 2.519, 23.897], [8.156, 3.237, 16.601], [1.641, 1.15, 22.42], [5.116, 0.346, 16.268], [5.141, 7.772, 23.905], [3.392, 3.812, 23.523], [9.264, 7.888, 14.376], [5.143, 1.149, 22.42], [1.54, 6.492, 16.142], [1.612, 6.853, 20.261], [10.394, 1.368, 18.294], [3.39, 2.561, 21.936], [8.803, 0.072, 18.67], [5.135, 1.523, 20.372], [1.645, 4.96, 23.957], [3.391, 0.034, 22.134], [8.642, 6.405, 22.437], [1.641, 2.519, 23.89], [9.23, 5.626, 15.754], [1.655, 5.134, 17.796], [8.642, 10.216, 23.954], [10.392, 5.289, 22.144], [6.888, 7.281, 19.566], [10.391, 9.069, 23.532], [1.653, 0.067, 18.368], [3.389, 8.45, 16.319], [5.142, 2.518, 23.892], [10.384, 2.564, 21.939], [6.877, 1.56, 16.311], [5.142, 4.958, 23.955], [10.233, 7.693, 19.791], [10.383, 7.816, 21.951], [8.639, 7.773, 23.912], [3.468, 6.113, 18.268], [6.89, 2.562, 21.937], [5.69, 8.343, 18.317], [8.641, 1.152, 22.422], [6.8, 2.596, 19.82], [5.144, 6.401, 22.433], [6.893, 3.811, 23.525], [6.325, 8.68, 14.695], [6.983, 5.744, 18.194], [8.704, 3.7, 19.421], [5.259, 8.745, 16.439], [3.392, 9.068, 23.529], [6.894, 5.288, 22.142], [1.643, 10.214, 23.951], [0.001, 2.673, 19.784], [5.14, 10.214, 23.952], [1.639, 7.773, 23.904], [8.643, 4.96, 23.958], [4.962, 4.893, 17.32], [3.469, 2.658, 19.818], [6.892, 9.067, 23.531], [1.666, 1.39, 20.284], [1.642, 6.402, 22.434], [6.892, 0.034, 22.137], [3.389, 7.812, 21.948], [8.652, 6.506, 20.359], [8.842, 4.96, 17.792], [6.178, 9.94, 13.096], [9.734, 3.572, 15.241], [4.165, 9.893, 13.144], [8.446, 0.064, 16.661], [0.172, 3.896, 17.16], [2.569, 2.443, 14.522], [5.429, 3.048, 16.377], [10.186, 10.157, 15.164], [9.528, 1.793, 14.357], [8.263, 4.086, 13.892], [0.875, 8.895, 17.156], [5.776, 2.81, 13.002], [0.91, 4.509, 14.216], [5.949, 5.362, 12.586], [1.35, 8.443, 14.628], [7.017, 1.291, 18.351], [8.322, 8.665, 19.1], [3.463, 1.872, 16.225], [1.829, 0.64, 16.367], [7.323, 6.432, 14.548], [0.304, 6.676, 14.285], [7.88, 2.322, 12.983]]}, "structure_after_r2SCAN": {"cell_angstrom": [10.5, 10.5, 29.0], "elements": "O Si Si Si O O O Si O O O Si Si O Si O Si Si Si O Si O O Si O O O Si Si O O O O O Si O O Si O O Si O O O O Si O O Si O O O O Si O Si O O O Si Si O O Si O O O O O O O O O O O O O O O Hf O O O Hf O O O Hf O O Hf O Hf O O O O Hf O O O Hf O O Hf O O Hf Hf Hf O O O Hf O Hf O O O O O Hf Hf Hf Hf O O O Hf Hf O O Hf O O O Hf Hf Hf O Hf O O O Zr Zr Zr O O O O O La O O O O O O O O O Zr O La Zr Zr", "tags": "00111100000110111001000110100110001110100111110011010100111110001101111012212111111212121221211121122221122121122121221212122111122212221121222111111111111111111111111", "positions_angstrom": [[3.377, 3.662, 5.72], [4.443, 4.417, 6.703], [7.194, 6.638, 8.836], [2.173, 3.446, 13.483], [8.344, 6.315, 11.897], [0.909, 6.61, 12.276], [4.053, 10.207, 8.168], [3.452, 9.07, 7.165], [10.32, 10.194, 5.533], [0.429, 7.787, 6.816], [9.6, 4.135, 7.031], [3.342, 9.894, 11.77], [5.0, 0.139, 9.367], [0.727, 4.237, 5.076], [4.975, 3.951, 12.433], [4.845, 1.73, 9.519], [0.868, 7.875, 11.274], [1.226, 7.245, 8.165], [0.24, 4.218, 8.15], [10.522, 6.016, 18.287], [5.361, 7.169, 6.648], [0.87, 9.965, 7.988], [9.397, 2.346, 5.042], [8.46, 7.839, 11.208], [0.728, 1.306, 9.847], [4.699, 8.564, 6.261], [7.987, 2.133, 9.354], [9.644, 3.925, 5.444], [10.428, 0.563, 8.663], [2.131, 8.84, 11.622], [9.132, 10.385, 9.399], [4.219, 6.012, 6.581], [7.773, 5.666, 7.675], [6.551, 6.678, 5.656], [1.758, 1.982, 10.899], [4.806, 3.942, 10.822], [10.042, 3.88, 9.568], [0.819, 9.331, 6.488], [3.528, 4.294, 13.084], [2.749, 7.837, 8.003], [1.814, 3.294, 5.922], [8.282, 7.583, 9.588], [1.374, 2.885, 12.18], [3.238, 3.729, 16.876], [7.144, 0.738, 14.224], [1.968, 7.92, 16.079], [6.019, 4.172, 6.311], [0.948, 5.666, 8.261], [7.745, 0.597, 9.897], [6.56, 10.357, 9.074], [9.992, 1.498, 7.41], [9.873, 8.546, 11.552], [1.41, 1.772, 5.512], [4.116, 3.162, 9.602], [2.364, 9.515, 6.037], [7.235, 5.285, 6.166], [2.693, 0.842, 11.539], [2.571, 2.988, 9.956], [0.821, 7.676, 9.675], [8.917, 3.023, 10.339], [7.147, 5.321, 11.407], [4.112, 3.984, 8.228], [5.928, 7.349, 8.176], [10.37, 1.303, 5.828], [6.532, 5.778, 10.02], [9.429, 2.136, 11.559], [1.483, 3.366, 7.52], [7.265, 0.634, 11.476], [4.549, 9.765, 10.662], [7.794, 3.875, 11.186], [7.193, 8.538, 11.887], [8.346, 4.826, 5.049], [0.216, 9.414, 19.376], [3.526, 5.051, 22.055], [10.525, -0.2, 22.052], [8.773, 1.079, 20.248], [7.025, 7.579, 21.865], [5.31, 3.558, 19.102], [3.388, 1.295, 18.176], [3.558, 7.32, 19.678], [5.283, 6.429, 20.297], [1.818, 3.654, 19.426], [5.612, 6.224, 16.041], [10.526, 3.577, 23.441], [3.093, 9.056, 19.033], [8.774, 2.284, 23.812], [8.269, 3.05, 16.564], [1.776, 0.914, 22.335], [5.248, 0.152, 16.2], [5.275, 7.536, 23.821], [3.526, 3.576, 23.438], [9.383, 7.723, 14.345], [5.277, 0.913, 22.335], [1.664, 6.311, 16.093], [1.745, 6.62, 20.18], [10.521, 1.145, 18.207], [3.524, 2.325, 21.852], [8.937, -0.153, 18.593], [5.273, 1.298, 20.289], [1.78, 4.724, 23.872], [3.526, -0.202, 22.049], [8.776, 6.169, 22.352], [1.775, 2.283, 23.806], [9.335, 5.468, 15.737], [1.785, 4.914, 17.73], [8.776, 9.98, 23.869], [10.526, 5.053, 22.06], [7.011, 7.071, 19.5], [10.525, 8.833, 23.448], [1.789, -0.145, 18.289], [3.493, 8.275, 16.282], [5.276, 2.282, 23.807], [10.518, 2.329, 21.854], [7.001, 1.371, 16.271], [5.276, 4.723, 23.871], [10.362, 7.482, 19.718], [10.517, 7.58, 21.866], [8.773, 7.537, 23.827], [3.595, 5.89, 18.204], [7.024, 2.327, 21.852], [5.836, 8.147, 18.249], [8.775, 0.917, 22.338], [6.935, 2.378, 19.748], [5.278, 6.165, 22.349], [7.027, 3.576, 23.44], [6.408, 8.523, 14.624], [7.084, 5.513, 18.143], [8.839, 3.473, 19.36], [5.365, 8.55, 16.384], [3.526, 8.832, 23.444], [7.028, 5.052, 22.057], [1.777, 9.979, 23.866], [0.137, 2.439, 19.7], [5.275, 9.979, 23.867], [1.773, 7.537, 23.819], [8.778, 4.725, 23.873], [5.09, 4.693, 17.268], [3.61, 2.427, 19.736], [7.026, 8.831, 23.447], [1.801, 1.156, 20.196], [1.776, 6.166, 22.349], [7.027, -0.201, 22.052], [3.524, 7.577, 21.864], [8.781, 6.269, 20.261], [8.968, 4.778, 17.77], [6.227, 9.825, 13.071], [9.814, 3.416, 15.202], [4.212, 9.816, 13.129], [8.562, -0.149, 16.583], [0.276, 3.697, 17.111], [2.687, 2.28, 14.451], [5.559, 2.853, 16.336], [10.295, 9.984, 15.073], [9.602, 1.654, 14.302], [8.358, 3.969, 13.852], [0.962, 8.722, 17.059], [5.833, 2.728, 12.978], [1.01, 4.361, 14.215], [6.009, 5.29, 12.58], [1.476, 8.249, 14.553], [7.152, 1.074, 18.286], [8.463, 8.444, 19.037], [3.594, 1.671, 16.149], [1.973, 0.447, 16.289], [7.437, 6.292, 14.529], [0.416, 6.498, 14.241], [7.931, 2.222, 12.946]]}, "run_times": ["melt and quench of 2 cells with the learned potential PET-MAD, 64 runs (167 atoms): 2,457 to 5,868 s each on 4 vCPUs (AMD EPYC, Intel Xeon).", "r²SCAN relaxation, 128 runs (167 atoms): 83 to 925 s each on 16 vCPUs (AMD EPYC, Intel Xeon).", "HSE06 single point, 4 runs (167 atoms): 431 to 597 s each on 16 vCPUs (AMD EPYC)."]}